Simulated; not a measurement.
{"formula": "LiSc5S8", "space_group": "F-43m", "property": "spin–orbit splittings at the band edges", "method": {"name": "r²SCAN with spin–orbit coupling", "program": "dft", "known_error": "In our tests on 11 semiconductors with no atom heavier than tellurium, r²SCAN's split-off energies were typically 5% under the measured ones (in Carrier and Wei, arXiv:cond-mat/0403409), while its gaps are usually too narrow, and its spin splittings have had only one test against measurement (Sakano et al., arXiv:1205.3005)."}, "notes": ["The bands, and so the gap, were made self-consistent with spin–orbit coupling, with no atom moved.", "The remaining notes are on the crystal's structure and ground state.", "The gap in r²SCAN is typically 20 to 30% too narrow, by our tests."], "structure": {"cell": {"a": 10.677}, "sites": [["Li", "4a", 0, 0, 0], ["Sc", "4c", 0.25, 0.25, 0.25], ["Sc", "16e", 0.6303, 0.6303, 0.6303], ["S", "16e", 0.3829, 0.3829, 0.3829], ["S", "16e", 0.8676, 0.8676, 0.8676]], "relaxed_in": "r²SCAN", "starting_structure": "a calculated one from the Alexandria database"}, "values": {"r²SCAN_gap_without_the_coupling_eV": 2.09, "r²SCAN_gap_with_the_coupling_eV": 2.06, "valence_top_at": "Γ", "conduction_bottom_at": "Γ", "valence_split_off_energy_eV": 0.08, "valence_spin_splitting_meV": 0, "conduction_spin_splitting_meV": 0}, "ground_state": {"method": "r²SCAN", "program": "dft", "energy_above_hull_meV_per_atom": 46, "magnetic_order": "none"}, "notes_on_the_results": {"notes": ["Without the coupling, the valence edge at Γ is a threefold level. With it, the edge there is fourfold, counting spins, and a twofold level lies 80 meV lower, which is the split-off energy.", "Without the coupling, the conduction edge isn't a threefold level that lies clear of the other bands, so it gets no split-off energy.", "Spins at the valence edge: the band's two branches lie within 1 meV of each other. At Γ the level is fourfold, or nearly, so no one linear coefficient describes it.", "Spins at the conduction edge: the band's two branches lie within 1 meV of each other. At Γ the level is fourfold, or nearly, so no one linear coefficient describes it."]}, "run_times": {"this_property": ["r²SCAN+SOC single point with band energies (14 atoms, 3×3×3 k-mesh, with a search for the band edges over many further k-points): 23 s on 16 vCPUs (Intel Xeon)."]}}